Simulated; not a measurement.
{"formula": "AgCu2NbSe4", "space_group": "P-42m", "property": "lattice thermal conductivity", "of": {"temperature_K": 600}, "method": {"name": "the phonons' Boltzmann equation with three-phonon, four-phonon and isotope scattering, and wave-like tunnelling between branches, on forces from r²SCAN+rVV10", "program": "The DFT code, phono3py 4.13 and FourPhonon 1.3, with our own scripts for the force constants", "known_error": "In our test of r²SCAN near 300 K on 7 crystals with such strongly damped phonons, it was typically a factor of 1.4 from the measured value, and mostly too low."}, "notes": ["Ag and Cu are ordered here on sites with like surroundings, over which a real sample may mix them at random. The conductivity is the ordered model's. Scattering by disorder is left out, so the disordered alloy's may be several times lower, above all where it mixes unlike masses.", "The conductivity is a mean over directions, for the perfect lattice as it is at 0 K, whether or not that survives to this temperature.", "The force constants were fitted to the forces in 140 randomly displaced supercells, with Born charges found by perturbation theory with r²SCAN.", "The strongest bonds set the cubic forces' share, which says little of a loosely held atom.", "The carriers' medians are weighted by the heat that each mode carries, and that of the free path needn't be the product of the other two. These medians follow whichever modes still carry the heat, so more scattering can raise them.", "Branches are counted from the lowest at each wavevector.", "The phonons' mesh has 1,331 wavevectors, and a listed mode's share of the heat is that of all its equivalent wavevectors together. The modes nearest Γ also stand for the longer waves that the mesh misses, so their shares, and those of the lowest frequencies, depend on the mesh. The four-phonon rates are sampled at random, so the lifetime and share of a mode that is scattered mostly that way can be far off.", "Tunnelling between branches is in the conductivity, and is left out of the shares of the heat and of the medians.", "Wavevectors q are in the reciprocal axes of the conventional cell.", "The remaining notes are on the crystal's structure and ground state.", "r²SCAN+rVV10 puts Cu's and Ag's filled d levels too high, so such a compound's gap is typically 0.6 to 1.1 eV too narrow, and can close."], "caution": "Some of these results are doubtful; see the notes after them.", "structure": {"cell": {"a": 5.649, "c": 6.034}, "sites": [["Ag", "1a", 0, 0, 0], ["Cu", "2f", 0.5, 0, 0.5], ["Nb", "1c", 0, 0, 0.5], ["Se", "4n", 0.2566, 0.2566, 0.274]], "relaxed_in": "r²SCAN+rVV10", "starting_structure": "a calculated one, made by putting other elements into a structure from the Materials Project or the Crystallography Open Database and relaxing it with the learned potential PET-OMat"}, "values": {"conductivity_W_per_m_K": 1.8, "conductivity_by_axis_W_per_m_K": {"a": 1.9, "b": 1.9, "c": 1.4}, "isotopically_pure_conductivity_W_per_m_K": 1.8, "conductivity_in_100_nm_grains_W_per_m_K": 1.1, "conductivity_by_axis_within_one_100_nm_grain_W_per_m_K": {"a": 1.3, "b": 1.3, "c": 0.89}, "frequency_below_which_heat_is_carried_in_100_nm_grains_cm-1": {"50%": 32, "90%": 68}, "percent_of_heat_by_the_lowest_three_branches_in_100_nm_grains": 83, "lattice_thermal_diffusivity_mm2_per_s": 1.0, "isochoric_heat_capacity_MJ_per_m3_K": 1.7, "heat_carriers": {"median_free_path_nm": 51, "median_speed_km_per_s": 1.7, "median_lifetime_ps": 28, "percent_of_heat_capacity_that_carries_half_the_heat": 0.59}, "frequency_below_which_heat_is_carried_cm-1": {"50%": 26, "90%": 58}, "percent_of_heat_by_frequency_cm-1": {"0 to 10": 5, "10 to 20": 26, "20 to 30": 30, "30 to 40": 20, "40 to 50": 8, "50 to 60": 3, "60 to 70": 4, "70 to 80": 3, "over 80": 2}, "percent_of_heat_by_branch": {"1": 30, "2": 35, "3": 24, "4": 3, "5": 3, "6": 2, "7 to 24": 2}, "modes_that_carry_the_most_heat": [{"branch": 3, "at": "q = (1/11, 0, 1/11)", "equivalent_wavevectors": 8, "frequency_cm-1": 23, "speed_km_per_s": 3.0, "lifetime_ps": 41, "percent_of_heat": 4.6}, {"branch": 3, "at": "q = (1/11, 0, 0)", "equivalent_wavevectors": 4, "frequency_cm-1": 20, "speed_km_per_s": 3.6, "lifetime_ps": 44, "percent_of_heat": 4.1}, {"branch": 2, "at": "q = (1/11, 0, 0)", "equivalent_wavevectors": 4, "frequency_cm-1": 10, "speed_km_per_s": 1.8, "lifetime_ps": 140, "percent_of_heat": 3.6}, {"branch": 2, "at": "q = (1/11, 0, 1/11)", "equivalent_wavevectors": 8, "frequency_cm-1": 16, "speed_km_per_s": 2.2, "lifetime_ps": 50, "percent_of_heat": 3.0}, {"branch": 1, "at": "q = (1/11, 0, 1/11)", "equivalent_wavevectors": 8, "frequency_cm-1": 13, "speed_km_per_s": 1.7, "lifetime_ps": 81, "percent_of_heat": 2.9}, {"branch": 1, "at": "q = (1/11, 0, 0)", "equivalent_wavevectors": 4, "frequency_cm-1": 8, "speed_km_per_s": 1.4, "lifetime_ps": 190, "percent_of_heat": 2.8}, {"branch": 3, "at": "q = (1/11, 1/11, 1/11)", "equivalent_wavevectors": 8, "frequency_cm-1": 28, "speed_km_per_s": 2.9, "lifetime_ps": 29, "percent_of_heat": 2.7}, {"branch": 3, "at": "q = (1/11, 1/11, 0)", "equivalent_wavevectors": 4, "frequency_cm-1": 26, "speed_km_per_s": 3.1, "lifetime_ps": 35, "percent_of_heat": 2.1}], "heat_capacity_weighted_anharmonic_linewidth_percent_of_frequency": 5.2, "that_linewidth_without_four_phonon_scattering_percent": 3.1, "cubic_forces_at_classical_thermal_displacements_percent_of_harmonic": 28, "four_phonon_percent_of_heat_carrying_phonons_scattering": 28, "tunnelling_percent_of_conductivity": 5}, "ground_state": {"method": "r²SCAN+rVV10", "program": "dft", "energy_above_hull_meV_per_atom": 0, "magnetic_order": "none"}, "notes_on_the_results": {"notes": ["The conductivity would be 42% higher without four-phonon scattering, and unchanged in the relaxation-time approximation.", "Our own correction for the longest sound waves, which phono3py's mesh samples poorly, gives 13% of the conductivity.", "The grains' walls are taken to scatter every phonon. The conductivity in grains includes 0.09 W/(m K) of tunnelling, which was calculated again with the walls' scattering added to the modes' widths. The values by axis within one grain include tunnelling.", "Tunnelling isn't calculated again for the mean values without four-phonon scattering and with one isotope of each element, but is held at 0.09 W/(m K).", "By the fitted force constants, the lowest optical mode at Γ is 54 cm⁻¹, moving the atoms mostly perpendicular to c, with 51% of its kinetic energy on Ag, 29% on Se and 19% on Cu; and the lowest mode of the waves that double the cell, at R, is 24 cm⁻¹, with 49% of its kinetic energy on Ag, 37% on Se and 13% on Cu. Under 40 cm⁻¹ the fit can be off by tens of cm⁻¹, and can hide a weak instability. A mode can be low because its atoms are heavy, so these shares needn't show which atom is held most loosely.", "At 600 K its phonons are strongly damped. Heat then also shifts their frequencies, which is left out, and can change the value by a third or more.", "A separate calculation of its harmonic spectrum, by frozen waves, found no imaginary mode at its own wavevectors."]}, "run_times": {"this_property": ["Drawing of randomly displaced supercells: 1 s on 4 vCPUs (Intel Xeon).", "r²SCAN+rVV10 single point, 94 runs: from 8 s (32 atoms, 2×2×2 k-mesh) to 22 s (40 atoms, 16 k-points) on 16 vCPUs (AMD EPYC), summing to 19 min.", "r²SCAN+rVV10 single point, 50 runs: from 16 s (24 atoms, 9 k-points) to 27 s (40 atoms, 4 k-points) on 4 vCPUs (AMD EPYC), summing to 19 min.", "r²SCAN DFPT permittivity and Born charges with their ground state (8 atoms, 5×5×5 k-mesh, further k-points of its own for the field's response): 19 s on 16 vCPUs (AMD EPYC).", "phono3py and FourPhonon, phonon Boltzmann transport with three-phonon scattering and randomly sampled four-phonon processes, after a fit of force constants to given forces (8 atoms, 1,331 three-phonon q-points): 4.8 min on 16 vCPUs (AMD EPYC).", "Together these used 7.7 vCPU-hours."]}}